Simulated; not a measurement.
{"formula": "Cr2VTe4", "space_group": "C2/m", "property": "magnetic moments under pressure", "method": {"name": "r²SCAN, from cells of slightly less and more volume with the shape and atoms relaxed, at 0 K", "program": "dft", "known_error": "In our tests of r²SCAN on three strongly magnetic metals, the net moment's fall with pressure was within 12% of the measured one in two of them, but three times too small in YFe₂, and in 29 crystals whose d ln m/d ln V was 1 or more, another meta-GGA found no magnetic order in half, and typically differed by a factor of two in the rest."}, "notes": ["r²SCAN can give V, Cr or Mn moments that are too large, or that the real metal lacks, and may then make it far too soft. In one test, on ten metals in which a third or more of the atoms were of those elements and had at least 1 μB, three bulk moduli were 24 to 43% below the measured ones, and the rest within 18%.", "The values leave out spin–orbit coupling.", "The remaining notes are on the crystal's structure and ground state.", "r²SCAN can give a metal moments that are too large, or that the real one lacks, and can choose the wrong order."], "structure": {"cell": {"a": 14.278, "b": 4.003, "c": 6.978, "beta": 118.42}, "sites": [["Cr", "4i", 0.2601, 0, 0.2751], ["V", "2a", 0, 0, 0], ["Te", "4i", 0.1244, 0, 0.4524], ["Te", "4i", 0.3679, 0, 0.0285]], "relaxed_in": "r²SCAN", "starting_structure": "a calculated one from the Materials Project"}, "values": {"log_moment_slope_with_log_volume": 0.3, "hydrostatic_bulk_modulus_GPa": 51.0}, "ground_state": {"method": "r²SCAN", "program": "dft", "energy_above_hull_meV_per_atom": 2, "magnetic_order": "ferromagnetic"}, "notes_on_the_results": {"notes": ["With 2% less and more volume (steps of 0.02 in ln V), and the shape and atoms relaxed, in the same magnetic order, the pressure changes by +1.07 and −0.97 GPa, which is a bulk modulus of 51.0 GPa. Each 1% of volume changes a by 0.49%, b by 0.23% and c by 0.31%, and the angles too.", "The integral of the spin density's size, which is 1.59 μB per atom, changes by −0.58% when squeezed and by +0.61% when stretched, so d ln m/d ln V is 0.30. The net moment doesn't change.", "The remaining notes are on the crystal's structure and ground state.", "An estimate puts this formula's other structure higher. It rests on a stored DFT result in the DFT code's r²SCAN+rVV10, shifted by a fit to the scale of the DFT code's r²SCAN. Only the shift depends on a structure that a learned potential relaxed."]}, "run_times": {"this_property": ["r²SCAN relaxation in a fixed cell, 7 runs (7 atoms, 480 k-points, spin-polarised): from 71 s (1 step) to 3.5 min (4 steps) on 16 vCPUs, summing to 13 min."]}}